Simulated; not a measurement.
{"formula": "SrSb2F12", "space_group": "P-1", "property": "point defect", "of": {"defect": "Sr vacancy"}, "method": {"name": "r²SCAN+rVV10 supercell at one k-point, searched from several starting structures in PBEsol, corrected for its size, and set against HSE06's band edges", "program": "VASP 6.6.1, with our DFT code for the band edges and the permittivity, and pydefect 0.10.1 for the correction"}, "notes": ["Charges from +2 to −2 were calculated, in a supercell of 60 atoms whose images lie 9.6 Å apart. There, at one mean-value k-point, away from Γ, VASP relaxed 38 defect structures with PBEsol, and then, with r²SCAN+rVV10, the best at each charge that the defect held. A relaxation stops, often at its first step in the second functional, once it is predicted to gain under 4 meV more in the first or 8 meV in the second, and that gain is counted. One that runs out of steps may have up to 50 meV left. The size correction (after Kumagai and Oba) uses a static permittivity of 5.1 to 7.5 by axis.", "The remaining notes are on the crystal's structure and ground state.", "The gap of a halide in r²SCAN+rVV10 is typically 25 to 35% too narrow, by our tests."], "caution": "Some of these results are doubtful; see the notes after them.", "values": {"stable_charges": null, "transition_levels": null, "formation_energy_with_fermi_level_at_valence_band_top_eV": null, "formation_energy_with_fermi_level_in_mid_gap_eV": null}, "structure": {"cell": {"a": 4.785, "b": 4.815, "c": 8.762, "alpha": 100.92, "beta": 91.37, "gamma": 97.77}, "sites": [["Sr", "1a", 0, 0, 0], ["Sb", "2i", 0.4113, 0.3062, 0.7246], ["F", "2i", 0.1704, 0.9541, 0.717], ["F", "2i", 0.1295, 0.4531, 0.8615], ["F", "2i", 0.2404, 0.4049, 0.555], ["F", "2i", 0.3559, 0.3358, 0.2115], ["F", "2i", 0.3041, 0.8594, 0.3832], ["F", "2i", 0.4425, 0.7946, 0.0872]], "relaxed_in": "r²SCAN+rVV10", "starting_structure": "a guess, made by putting other elements into another crystal's structure, and relaxing or resizing it with learned potentials"}, "ground_state": {"method": "r²SCAN+rVV10", "program": "our DFT code", "energy_above_hull_meV_per_atom": 0, "magnetic_order": "none"}, "notes_on_the_results": {"notes": ["The band edges are HSE06's, by our DFT code, 7.2 eV apart. Aligned by the mean electrostatic potential, HSE06's valence-band top lies 1.13 eV below r²SCAN+rVV10's, and its conduction-band bottom 0.50 eV above r²SCAN+rVV10's, whose gap is 5.61 eV with the supercell's settings. These values leave out spin–orbit coupling, which hardly changes the ground state's gap. Unless it is said below, a deep level stays put while those edges move, so its depth changes by that edge's shift.", "The defect's levels aren't settled, since at a charge of 0 the whole cell rearranged. Started from the same rearrangement, the perfect supercell gains nothing that matters in PBEsol, so the rearrangement is the defect's own, and reaches too far for this cell.", "The study goes on without counting those runs of the defect, so none of the numbers below is settled. As the Fermi level rises through the gap, the defect's charge goes from 0 to −1, then −2. (0/−1) isn't settled: at a charge of 0, a state that holds its hole may be missing. (−1/−2) lies 3.22 eV above the valence-band top and 4.03 eV below the conduction-band bottom: its hole traps itself on a pair of F that were 2.61 Å apart. That comes from the closed shell's own orbital, counted from the band edge, which avoids the self-interaction that spreads such a carrier. This level moves with that edge, so HSE06's shift is no part of its depth. It isn't known whether the defect can turn positive.", "At a charge of −2, its 12 nearest F (at first 2.61 to 2.89 Å away) move about 0.1 Å outwards. At a charge of −1 the defect has the trapped hole. It is shared by two F, which close from 2.61 to 2.00 Å and hold 62% and 36% of its orbital.", "Formation energy, not settled: −0.04 eV with the Fermi level in mid-gap (3.74 eV or less at the valence-band top and −7.28 eV at the conduction-band bottom), under the conditions of growth that favour the defect most, with a chemical potential, counted from the element at 0 K, of −12.24 eV for Sr, in equilibrium with F₂ gas at 1000 K and 1 bar and solid SbF₅ (structure by analogy). Under the conditions that favour it least, it costs 4.42 eV more. Where the energy is below zero, the defect would form until it had moved the Fermi level.", "At a charge of −1 the defect can capture an electron from the conduction-band bottom, which frees 4.03 eV. Its luminescence isn't settled, since its levels aren't, so these numbers are only for information. The atoms then move, by 5.7 amu^½ Å in mass-weighted distance, and give 2.66 eV to phonons, so the emission peaks at 1.37 eV. Of that relaxation, 0.58 eV is the correction for the cell's size, mostly for the ions' polarisation beyond it. The motion and its forces are only those within the cell. By the forces that set off that motion, the phonons' mean energy is 51 meV, and so the Huang–Rhys factor is 52. That makes the band 0.87 eV wide at half its height in the cold, and 1.00 eV at 300 K. The two states' parabolas cross 0.18 eV up, which is the classical barrier to capture without light. Any error in HSE06's gap passes into these energies.", "At a charge of +2 and 0 at least one starting structure didn't settle, or rearranged the whole cell, and is left out. At a charge of 0 or above, the vacancy's holes can bond the anions around it in many ways. So further starting structures brought those anions together, or moved one towards the empty site. The most promising new structures, if any, were also relaxed in r²SCAN+rVV10, and count where it finds them clearly lower. A still lower one isn't ruled out.", "These further numbers aren't settled. Another state at a charge of 0 isn't counted, since the whole cell rearranged. If it is counted, then by r²SCAN+rVV10's own states, at 0 and −2, without the trapped one, (0/−2) lies 1.99 eV above the valence-band top.", "The remaining notes are on the crystal's structure and ground state.", "The crystal's relaxation moved far from the starting structure."], "on_the_method": {"known_error": "This sort of defect wasn't checked systematically, but donors' levels deeper than 0.1 eV were 0.4 eV from measured ones on average, and anion vacancies' 0.6 eV; formation energies were 0.5 eV off for Schottky and Frenkel pairs, nearly all in halides, and a like calculation of neutral oxygen vacancies was 0.8 eV off."}}, "run_times": {"this_property": ["Our DFT code, r²SCAN single point (15 atoms, 48 k-points): 12 s on 4 vCPUs (AMD EPYC).", "Our DFT code, r²SCAN single point (15 atoms, 216 k-points): 10 s on 16 vCPUs (AMD EPYC).", "Our DFT code, r²SCAN single point with band energies (15 atoms, 48 k-points, bands at 175 k-points): 14 s on 16 vCPUs (AMD EPYC).", "Our DFT code, r²SCAN single point with band energies (15 atoms, 48 k-points, bands at 15 k-points): 13 s on 4 vCPUs (AMD EPYC).", "Our DFT code, HSE06 single point with band energies (15 atoms, 32 k-points, bands at 3 k-points): 63 s on 16 vCPUs (AMD EPYC).", "Our DFT code, r²SCAN single point with band energies (15 atoms, 96 k-points, bands at 4 k-points): 14 s on 4 vCPUs (AMD EPYC).", "Our DFT code, r²SCAN DFPT Γ-point phonons, permittivity and Born charges with their ground state (15 atoms, 48 k-points, further k-points of its own for the field's response): 33 s on 16 vCPUs (Intel Xeon).", "pydefect, finite-size charge corrections, 25 runs: 2 to 3 s each on 4 vCPUs, summing to 51 s.", "Its runs, timed or not, include those on the perfect crystal, and any on an element, but not those behind its hull of competing phases."]}}